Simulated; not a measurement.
{"formula": "LiNpCl6", "space_group": "C2/m", "property": "Mössbauer parameters", "of": {"nucleus": "237Np"}, "method": {"name": "r²SCAN+rVV10", "program": "dft", "known_error": "In our tests its isomer shifts missed 6 measured ones by 6 mm/s on average, of a range of 92."}, "notes": ["The parameters are for atoms at rest. They are calculated with harder PAW data than usual. Velocities are for the γ ray of 59.54 keV. The coupling is eQVzz, for the ground level's tabulated quadrupole moment Q of +3886 mb (Stone, IAEA, INDC(NDS)-0833, 2021).", "The isomer shift is against NpAl₂, from the density at the nucleus by a straight line that is fitted to the measured shifts of 6 sites. So few sites, of which only one is in a metal, make the known error itself unsure. The one of Np(VI) was missed by 16 mm/s when it was left out of the fit. We haven't compared this nucleus's calculated couplings with measured ones.", "Spin–orbit coupling is left out, which can move the gradients at and beside Np. In our tests it moved some heavy elements' by next to nothing, and Bi's in Bi₂Se₃ by over half.", "The gradients are those of the magnetic state, whose order, uneven filling of the orbitals or slight distortion can give a site a gradient or an asymmetry that the structure's symmetry forbids.", "The remaining notes are on the crystal's structure and ground state.", "A partly filled 5f shell has several states in r²SCAN, and a calculation can end in one that is up to 0.1 eV per atom above the lowest, with another gap and another ranking of the magnetic orders.", "The ground state's moments on neptunium are the spins alone, without the orbital moments that spin–orbit coupling brings. The real moments on neptunium, and their order, may be quite different, or they may vanish.", "r²SCAN puts the filled 5f levels of neptunium too high and the empty ones too low, so the real gap may be much wider than r²SCAN's, as it was by 1.5 to 2 eV in our tests of three dioxides.", "With spin–orbit coupling a gap in r²SCAN+rVV10 is usually too narrow, so it needn't be nearer the real one than the gap without.", "r²SCAN+rVV10 can choose the wrong magnetic order, or give one to a crystal that really has none."], "values": {"sites": {"Np": {"isomer_shift_mm_per_s": -26, "quadrupole_coupling_mm_per_s": null}}}, "structure": {"cell": {"a": 6.37, "b": 10.867, "c": 6.299, "beta": 109.03}, "sites": [["Li", "2a", 0, 0, 0], ["Np", "2d", 0, 0.5, 0.5], ["Cl", "4i", 0.2554, 0, 0.7403], ["Cl", "8j", 0.2509, 0.3412, 0.752]], "relaxed_in": "r²SCAN+rVV10", "starting_structure": "a calculated one from the Alexandria database"}, "ground_state": {"method": "r²SCAN+rVV10", "program": "dft", "energy_above_hull_meV_per_atom": 22, "magnetic_order": "antiferromagnetic"}, "notes_on_the_results": {"notes": ["At Np the calculation gives a quadrupole coupling eQVzz of +33.66 mm/s, from Vzz = +17.2 at 66° to its shortest bond (to Cl) and η = 0.56, with Vzz in 10²¹ V/m².", "No quadrupole coupling is given as a value, since the f shell may be partly filled, and this calculation can't be relied on for which of its orbitals are filled.", "No hyperfine field is given, since at Np it usually comes mostly from the 5f electrons' orbital moment, which needs spin–orbit coupling."]}, "run_times": {"this_property": ["r²SCAN+rVV10 single point with electric field gradients (16 atoms, 108 k-points, spin-polarised, 800 eV cutoff): 6.0 min on 16 vCPUs (Intel Xeon)."]}}